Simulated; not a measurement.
{"formula": "Ag2ZnO4", "space_group": "I4_1/a", "property": "large polarons", "method": {"name": "r²SCAN, by Fröhlich's model and Feynman's solution of it, from the band masses, the Born charges and the vibrations at Γ", "program": "dft", "known_error": "In our tests on six simple semiconductors and halides, the electrons' coupling lay within 20% of the value that follows from measurements in five (listed by Devreese, arXiv:cond-mat/0004497) and was half of it in CuCl (whose measured phonon we took from memory), and holes, edges of d or f bands and compounds of Pb, Bi or Po weren't tested."}, "notes": ["The remaining notes are on the crystal's structure and ground state.", "The gap of an oxide of Zn, Cd, In or tetravalent Sn in r²SCAN is often half the real one."], "caution": "Some of these results are doubtful; see the notes after them.", "values": {"electron_frohlich_coupling": null, "electron_polaron_binding_meV": null, "electron_polaron_mass_m_e": null, "hole_frohlich_coupling": null, "hole_polaron_binding_meV": null, "hole_polaron_mass_m_e": null, "mean_longitudinal_polar_phonon_meV": null}, "structure": {"origin_choice": 2, "cell": {"a": 5.584, "c": 10.382}, "sites": [["Ag", "8c", 0, 0, 0], ["Zn", "4b", 0, 0.25, 0.625], ["O", "16f", 0.1885, 0.0622, 0.8381]], "relaxed_in": "r²SCAN", "starting_structure": "a guess, made by putting other elements into a structure that a learned potential had relaxed, and scaling its cell"}, "ground_state": {"method": "r²SCAN", "program": "dft", "energy_above_hull_meV_per_atom": 115, "magnetic_order": "none"}, "notes_on_the_results": {"notes": ["A vibration at Γ is imaginary, at 34i cm⁻¹, so the crystal would distort. That vibration's kinetic energy is 81% Zn and 14% Ag. The model can't be solved with that vibration. ε∞, which doesn't depend on the vibrations, is 10.29."]}, "run_times": {"this_property": ["r²SCAN DFPT Γ-point phonons, permittivity and Born charges with their ground state (14 atoms, 128 k-points, further k-points of its own for the field's response): 42 s on 16 vCPUs (AMD EPYC).", "r²SCAN DFPT Γ-point phonons with their ground state (14 atoms, 600 k-points): 2.2 min on 16 vCPUs (AMD EPYC).", "r²SCAN single point with band energies, 2 runs (14 atoms, 4×4×4 k-mesh, bands at 393 k-points): 13 to 15 s each on 16 vCPUs (AMD EPYC).", "r²SCAN single point with band energies, 2 runs (14 atoms, 4×4×4 k-mesh, bands at 1 k-point): 5 s each on 4 vCPUs (AMD EPYC).", "Together these used 55 vCPU-minutes."]}}